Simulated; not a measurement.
{"formula": "MgS", "space_group": "F-43m", "property": "the gap and the moments in a hybrid functional", "method": {"name": "a hybrid functional, starting from the crystal as relaxed in r²SCAN", "program": "dft", "settings": {"hybrid": "r2SCANh"}, "run_in": "r²SCANh", "as_run": ["The DFT code calculated the crystal as relaxed in r²SCAN, with no atom moved, in r²SCANh, which has 10% exact exchange at every range, with the rest of exchange and correlation from r²SCAN."], "in_general": "Bands and any moments are made self-consistent in the hybrid from the ground state's magnetic order, with atoms held and without spin–orbit coupling. The less a crystal screens, the more exact exchange it needs. In our tests against 125 nonmagnetic solids' measured gaps, HSE06 was mostly nearer where PBE0 gave under 5 eV, which averaged 0.5 too wide. PBE0 was nearer above. Beyond 6.5 eV both fell short. The DFT code gives the levels and the moments, and our own scripts find the band edges among them."}, "notes": ["The DFT code calculated the crystal as relaxed in r²SCAN, with no atom moved, in r²SCANh, which has 10% exact exchange at every range, with the rest of exchange and correlation from r²SCAN."], "structure": {"cell": {"a": 5.663}, "sites": [["Mg", "4a", 0, 0, 0], ["S", "4c", 0.25, 0.25, 0.25]], "relaxed_in": "r²SCAN", "starting_structure": "a calculated one from the Open Quantum Materials Database"}, "values": {"band_gap_by_r²SCANh_in_eV": 4.72}, "notes_on_the_results": {"notes": ["Band gap (r²SCANh): 4.72 eV, direct, at Γ. r²SCAN's own gap is 4.14 eV, and direct."]}, "run_times": {"this_calculation": ["r²SCANh single point with band energies (2 atoms, 5×5×5 k-mesh, bands at 3 k-points): 5 s on 16 vCPUs (AMD EPYC)."]}}